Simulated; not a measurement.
{"formula": "Nb12PtAu3", "space_group": "Pmmm", "property": "relaxed structure and formation energy", "method": {"name": "r²SCAN", "program": "our DFT code", "known_error": "On alloys and other crystals with few anions or none in our tests, it missed measured formation enthalpies by 0.05 eV per atom and volumes by 1.5% on average. Its competing phases and elements may have used any of our builds. Put on one zero, their energies agreed within 0.13 meV per atom in nine of ten, but about one magnetic run in fifty ended in another state."}, "notes": ["A learned potential took the relaxation's first steps, and DFT finished it. No distortion of lower symmetry was looked for, except any that an order of spins or orbitals brings, so the crystal may be unstable against one.", "The values with spin–orbit coupling rest on a further run, with no atom moved. All the others leave it out. In our tests on six compounds, our DFT code and VASP differed by 0.01 eV per atom on average in the coupling's effect on the formation energy.", "The hull is built from a list of measured and predicted phases of these elements, in the same method. Most of those were relaxed by a learned potential and then loosely by DFT, which in a few left the potential's cell as it was.", "In our tests the cohesive energies of 22 transition metals missed by 0.4 eV per atom on average, and a compound carries its elements' errors in proportion.", "The states at the Fermi level are averaged over about 0.1 eV.", "A label such as Nb1 counts that element's sites, in the structure's order.", "The formation energy is relative to bcc Nb, fcc Pt and fcc Au.", "Our list of phases has no other structure of this formula, so none was compared."], "structure": {"cell": {"a": 5.202, "b": 5.205, "c": 10.423}, "sites": [["Nb", "2i", 0.2536, 0, 0], ["Nb", "2j", 0.2503, 0, 0.5], ["Nb", "2r", 0, 0.5, 0.1215], ["Nb", "2r", 0, 0.5, 0.3735], ["Nb", "4v", 0.5, 0.2527, 0.248], ["Pt", "1f", 0.5, 0.5, 0], ["Au", "1h", 0.5, 0.5, 0.5], ["Au", "2q", 0, 0, 0.2492]], "relaxed_in": "r²SCAN", "before_relaxation": {"source": "a guess, made by putting other elements into another crystal's structure, and relaxing or resizing it with learned potentials", "space_group": "Pmmm", "cell": {"a": 5.204, "b": 5.216, "c": 10.435}, "sites": [["Nb", "2i", 0.2519, 0, 0], ["Nb", "2j", 0.2499, 0, 0.5], ["Nb", "2r", 0, 0.5, 0.1231], ["Nb", "2r", 0, 0.5, 0.3739], ["Nb", "4v", 0.5, 0.2512, 0.2471], ["Pt", "1f", 0.5, 0.5, 0], ["Au", "1h", 0.5, 0.5, 0.5], ["Au", "2q", 0, 0, 0.2494]]}}, "values": {"formation_energy_eV_per_atom": -0.212, "energy_above_hull_meV_per_atom": 9, "cohesive_energy_eV_per_atom": 6.03, "band_gap_eV": 0.0, "states_at_fermi_level_per_eV_per_atom": 1.46, "unenhanced_sommerfeld_coefficient_mJ_per_K2_per_mol_of_atoms": 3.45, "density_g_per_cm3": 11.18, "volume_Å3_per_atom": 17.64, "magnetic_order": "none", "formation_energy_with_spin_orbit_eV_per_atom": -0.239, "band_gap_with_spin_orbit_eV": 0.0, "states_at_fermi_level_with_spin_orbit_per_eV_per_atom": 1.45, "dimensions_of_bonding": 3, "is_polar": false, "nearest_neighbours_Å": {"Nb–Nb": 2.53, "Nb–Pt": 2.89, "Nb–Au": 2.91}, "neighbours": {"Nb1 and Nb3": "10 Nb (2 at 2.53 to 2.64 and 8 at 3.17 to 3.19 Å), 2 Pt at 2.89 to 2.90 Å and 2 Au at 2.91 to 2.92 Å", "Nb2 and Nb4": "10 Nb (2 at 2.60 to 2.64 and 8 at 3.18 to 3.21 Å) and 4 Au at 2.91 to 2.92 Å", "Nb5": "10 Nb (2 at 2.57 to 2.63 and 8 at 3.17 to 3.21 Å), 1 Pt at 2.89 Å and 3 Au (2 at 2.91 and 1 at 2.92 Å)", "Pt": "12 Nb (8 at 2.89 and 4 at 2.90 Å) [icosahedron]", "Au1 and Au2": "12 Nb at 2.91 to 2.92 Å [icosahedron]"}, "lowest_mixture_of_other_formulas": [{"formula": "Nb13Au3", "space_group": "Pmmm", "share_of_atoms": 0.372, "formation_energy_eV_per_atom": -0.11, "structure_is_by_analogy": true}, {"formula": "Nb13Pt3", "space_group": "Fm-3", "share_of_atoms": 0.333, "formation_energy_eV_per_atom": -0.37, "structure_is_from": "our own calculations"}, {"formula": "Nb3Au2", "space_group": "I4/mmm", "share_of_atoms": 0.294, "formation_energy_eV_per_atom": -0.193, "structure_is_from": "the Materials Project"}], "energy_above_that_mixture_meV_per_atom": 9}, "notes_on_the_results": {"notes": ["The relaxed crystal is itself among the listed phases, one built by analogy with a form of Nb₁₂IrAu₃.", "No lower state came from starting with parallel or opposed spins. The first, coarse run had moments, which died in the relaxation."]}, "run_times": {"relaxation_and_ground_state": ["The learned potential PET-MAD, first guess at the structure, which DFT may not use (16 atoms): 15 s on 4 vCPUs (AMD EPYC).", "Our DFT code, r²SCAN single point, 3 runs (16 atoms): from 18 s (144 k-points, light settings) to 21 s (128 k-points, light settings) on 4 vCPUs, summing to 58 s.", "Our DFT code, r²SCAN single point, 18 runs: from 12 s (16 atoms, 144 k-points, spin-polarised, light settings) to 48 s (32 atoms, 64 k-points, spin-polarised, light settings) on 16 vCPUs (AMD EPYC), summing to 6.5 min.", "Our DFT code, r²SCAN relaxation, 2 runs (16 atoms, 144 k-points, spin-polarised, 5 steps): 48 to 69 s each on 16 vCPUs (AMD EPYC).", "Our DFT code, r²SCAN single point with band energies (16 atoms, 180 k-points, bands at 170 k-points): 24 s on 16 vCPUs (AMD EPYC).", "Our DFT code, r²SCAN single point with density of states (16 atoms, 64 k-points, 512-point k-mesh for the density of states): 14 s on 16 vCPUs (AMD EPYC).", "Our DFT code, r²SCAN+SOC single point with density of states (16 atoms, 64 k-points, 512-point k-mesh for the density of states): 44 s on 16 vCPUs (AMD EPYC).", "Together these used 2.7 vCPU-hours."]}}